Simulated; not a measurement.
{"formula": "Ca2Pd2In", "space_group": "C2/c", "property": "Raman spectrum", "method": {"name": "harmonic modes at Γ, from force constants by perturbation theory in r²SCAN", "program": "The DFT code, with our own scripts for the modes and their symmetries", "known_error": "In our tests on 8 metals, half of 23 measured Raman lines were met within 2.1%, but three were 13 to 15% off."}, "notes": ["The lines' areas aren't calculated.", "The k-points can move a metal's low modes far: in our tests a denser mesh raised one by half in one metal, and made a large imaginary one real in another."], "caution": "Some of these results are doubtful; see the notes after them.", "structure": {"cell": {"a": 10.15, "b": 5.73, "c": 8.159, "beta": 104.76}, "sites": [["Ca", "8f", 0.1489, 0.1472, 0.1494], ["Pd", "8f", 0.1337, 0.362, 0.5028], ["In", "4e", 0, 0.652, 0.25]], "relaxed_in": "r²SCAN", "starting_structure": "a calculated one from the Materials Project"}, "values": {"lines_allowed_by_symmetry": 15, "strongest_line_cm-1": null, "strongest_line_percent_of_area": null, "strongest_line_efficiency_1e-9_per_cm_per_sr": null, "total_efficiency_1e-9_per_cm_per_sr": null, "lines": [{"frequency_cm-1": 71, "symmetry": "Bg", "kinetic_energy_and_motion": "In 64%, Pd 29%"}, {"frequency_cm-1": 82, "symmetry": "Ag", "kinetic_energy_and_motion": "In 71%, Pd 18%"}, {"frequency_cm-1": 97, "symmetry": "Bg", "kinetic_energy_and_motion": "Pd 99%"}, {"frequency_cm-1": 97, "symmetry": "Ag", "kinetic_energy_and_motion": "Pd 98%"}, {"frequency_cm-1": 104, "symmetry": "Bg", "kinetic_energy_and_motion": "In 44%, Pd 41%"}, {"frequency_cm-1": 124, "symmetry": "Ag", "kinetic_energy_and_motion": "Pd 70%, Ca 25%"}, {"frequency_cm-1": 134, "symmetry": "Bg", "kinetic_energy_and_motion": "Pd 47%, Ca 41%"}, {"frequency_cm-1": 138, "symmetry": "Ag", "kinetic_energy_and_motion": "Pd 56%, Ca 39%"}, {"frequency_cm-1": 152, "symmetry": "Bg", "kinetic_energy_and_motion": "Ca 45%, In 29%, Pd 25%"}, {"frequency_cm-1": 162, "symmetry": "Ag", "kinetic_energy_and_motion": "Ca 93%"}, {"frequency_cm-1": 165, "symmetry": "Bg", "kinetic_energy_and_motion": "Ca 79%, Pd 19%"}, {"frequency_cm-1": 174, "symmetry": "Ag", "kinetic_energy_and_motion": "Ca 54%, Pd 33%"}, {"frequency_cm-1": 181, "symmetry": "Bg", "kinetic_energy_and_motion": "Ca 75%, In 20%"}, {"frequency_cm-1": 183, "symmetry": "Ag", "kinetic_energy_and_motion": "Ca 76%, Pd 24%"}, {"frequency_cm-1": 199, "symmetry": "Bg", "kinetic_energy_and_motion": "Ca 38%, Pd 34%, In 28%"}], "optical_modes_by_where_symmetry_allows_them": {"Raman": "7Ag + 8Bg", "infrared": "6Au + 6Bu"}}, "ground_state": {"method": "r²SCAN", "program": "dft", "energy_above_hull_meV_per_atom": 0, "magnetic_order": "none"}, "notes_on_the_results": {"notes": ["In r²SCAN the crystal has no gap, so any laser would be in resonance.", "A separate calculation of its harmonic spectrum, by frozen waves, found no imaginary mode at its own wavevectors."]}, "run_times": {"this_property": ["r²SCAN DFPT Γ-point phonons with their ground state (10 atoms, 405 k-points): 39 min on 16 vCPUs (Intel Xeon)."]}}